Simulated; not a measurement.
{"formula": "CrVF6", "space_group": "R-3", "property": "infrared spectrum", "method": {"name": "r²SCAN+U (U = 1 eV on Cr and 1 eV on V), from the harmonic vibrations at Γ and the Born charges, with those charges from Berry phases, and with the electronic permittivity in HSE06", "program": "dft", "known_error": "In our tests of r²SCAN on 200 measured infrared and Raman lines of 41 crystals, half of the frequencies were within 1.6% and nine in ten within 7%, soft ones worst, but no intensity was compared with a measurement; none of those tests was on a magnet."}, "notes": ["In our tests HSE06's electronic permittivity was 5% below the measured one in MnO, and 7 to 25% below PBEsol+U's in four oxides.", "By symmetry, the optical modes are 3Ag + 3Eg, seen in Raman spectra alone; and 4Au + 4Eu, seen in infrared spectra alone.", "Only a few kinds of bond are examined in naming a mode's motion, so it may also stretch others.", "The lines are at their harmonic, transverse frequencies. Stability away from Γ wasn't calculated. Intensities are areas, averaged over directions and for a mole of the formula as it's written. A relative one has the largest as 100, and is null where symmetry forbids the line. Brackets give the direction of the field that is absorbed. Only the main shares of the kinetic energy are given.", "The remaining notes are on the crystal's structure and ground state.", "In our tests on five chlorides and bromides, the gap in r²SCAN with a U was up to 1.5 eV too narrow. We have tested no fluoride, whose gap may be several eV too narrow.", "r²SCAN+U can choose the wrong magnetic order, or give one to a crystal that really has none."], "structure": {"cell": {"a": 4.985, "c": 13.385}, "sites": [["Cr", "3a", 0, 0, 0], ["V", "3b", 0, 0, 0.5], ["F", "18f", 0.002, 0.3743, 0.749]], "relaxed_in": "r²SCAN+U (U = 1 eV on Cr and 1 eV on V)", "starting_structure": "a calculated one from the Alexandria database"}, "values": {"infrared_active_lines": 8, "strongest_line_cm-1": 519, "its_intensity_km_per_mol": 1825, "total_intensity_km_per_mol": 3441, "highest_polar_longitudinal_frequency_cm-1": 706, "lines": [{"frequency_cm-1": 143, "symmetry": "Eg", "relative_intensity": null, "raman_active": true, "kinetic_energy": "F 100%"}, {"frequency_cm-1": 192, "symmetry": "Eu (⊥ c)", "relative_intensity": 3, "raman_active": false, "kinetic_energy": "F 95%"}, {"frequency_cm-1": 245, "symmetry": "Au (∥ c)", "relative_intensity": 5, "raman_active": false, "kinetic_energy": "F 72%, V 28%"}, {"frequency_cm-1": 248, "symmetry": "Ag", "relative_intensity": null, "raman_active": true, "kinetic_energy": "F 100%"}, {"frequency_cm-1": 267, "symmetry": "Au (∥ c)", "relative_intensity": 5, "raman_active": false, "kinetic_energy": "F 76%, Cr 23%"}, {"frequency_cm-1": 280, "symmetry": "Eu (⊥ c)", "relative_intensity": 8, "raman_active": false, "kinetic_energy": "F 47%, V 28%, Cr 25%"}, {"frequency_cm-1": 281, "symmetry": "Ag", "relative_intensity": null, "raman_active": true, "kinetic_energy": "F 100%"}, {"frequency_cm-1": 319, "symmetry": "Eg", "relative_intensity": null, "raman_active": true, "kinetic_energy": "F 100%"}, {"frequency_cm-1": 438, "symmetry": "Au (∥ c)", "relative_intensity": 2, "raman_active": false, "kinetic_energy": "V 43%, Cr 33%, F 25%", "motion": "stretches V–F"}, {"frequency_cm-1": 442, "symmetry": "Eu (⊥ c)", "relative_intensity": 8, "raman_active": false, "kinetic_energy": "V 38%, Cr 32%, F 31%"}, {"frequency_cm-1": 459, "symmetry": "Eg", "relative_intensity": null, "raman_active": true, "kinetic_energy": "F 100%", "motion": "stretches Cr–F and V–F"}, {"frequency_cm-1": 512, "symmetry": "Au (∥ c)", "relative_intensity": 57, "raman_active": false, "kinetic_energy": "F 75%, Cr 20%", "motion": "stretches Cr–F and V–F"}, {"frequency_cm-1": 519, "symmetry": "Eu (⊥ c)", "relative_intensity": 100, "raman_active": false, "kinetic_energy": "F 75%, Cr 18%", "motion": "stretches Cr–F and V–F"}, {"frequency_cm-1": 620, "symmetry": "Ag", "relative_intensity": null, "raman_active": true, "kinetic_energy": "F 100%", "motion": "stretches Cr–F and V–F"}]}, "ground_state": {"method": "r²SCAN+U", "program": "dft", "energy_above_hull_meV_per_atom": 0, "magnetic_order": "ferromagnetic"}, "notes_on_the_results": {"notes": ["The Born charges, as means over directions and each element's atoms, are 3.49 for Cr, 3.64 for V and −1.19 for F. A line's dipole needn't follow from the mean Born charges, since their principal values run from −2.39 to −0.56 for F."]}, "run_times": {"this_property": ["r²SCAN+U finite-difference Γ-point phonons with their ground state (8 atoms, 196 k-points, spin-polarised): 64 s on 16 vCPUs (AMD EPYC).", "r²SCAN+U single point with Berry-phase polarisation (8 atoms, 6×6×6 k-mesh, spin-polarised): 13 s on 4 vCPUs (AMD EPYC).", "r²SCAN+U single point with Berry-phase polarisation, 8 runs (8 atoms, 6×6×6 k-mesh, spin-polarised): 13 to 20 s each on 16 vCPUs (AMD EPYC), summing to 2.1 min.", "HSE06 single point (8 atoms, 4×4×4 k-mesh, spin-polarised): 43 s on 16 vCPUs (AMD EPYC).", "HSE06 DFPT permittivity and Born charges with their ground state (8 atoms, 4×4×4 k-mesh, further k-points of its own for the field's response, spin-polarised): 97 s on 16 vCPUs (AMD EPYC).", "Together these used 89 vCPU-minutes."]}}